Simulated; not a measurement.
{"material": "amorphous Ge₁₃Te₆₀Se₂₇", "family": "selector and phase-change alloys", "design": {"base": "Te", "second": "Ge", "second_percent": 13, "third": "Se", "third_percent": 27, "fourth": null, "fourth_percent": 0}, "nominal_atomic_percent": {"Ge": 13.0, "Se": 27.0, "Te": 60.0}, "method": "One cell of this glass, which learned potentials quenched from the melt and DFT then relaxed. One cell's values scatter about the glass's. The melts were cooled under a load, which was chosen to bring six trial glasses near their measured densities. So fast a quench leaves more disorder than a real glass has, and the composition may really crystallise or unmix. The cells were relaxed in r²SCAN+rVV10 at one k-point, without spin, first by VASP and then more tightly by our DFT code, which moved this cell's atoms by up to 0.04 Å. The density, the neighbours, the spectrum and HSE06's levels are our DFT code's, of the cells as it left them. The moduli, the formation energy and any dielectric constant are VASP's, of the cells as VASP had left them. A cell counts as relaxed if no force is over 0.15 eV/Å. A learned potential proposes how the ions follow a strain or a field, and directions in which it slides are pinned. That can leave one cell's modulus a fifth too high. The moduli are Voigt's averages, an upper bound. Neighbours are counted within 0.4 Å of the sum of their covalent radii but not across four-membered rings, and their means are over the atoms. The mean bond length averages each kind of bond's median. The formation energy is from the elements' crystals and molecules, whose runs had their own cutoff and k-meshes, with no correction. The electrons' responses are plain r²SCAN's. The spectrum is our DFT code's, of independent electrons on a 2×2×2 mesh, with the empty bands raised by HSE06's shift. Tauc's line is fitted where α is 100,000 to 400,000 per cm. The index is at 1550 nm, from that spectrum alone. The index leaves out the defects' absorption, below the Tauc gap or under 0.25 eV in r²SCAN. From that cut up to the foot of the range of Tauc's fit, or to 0.2 eV above the cut if that is higher, ε₂ is capped by a curve of Tauc's form, (1 − cut/E)², which is scaled to meet the spectrum there, so that ε₂ falls to zero with no step. That shape is a choice. The cut, and the share of ε₂ that the cap keeps, are the whole glass's. A nearly gapless cell's index can be a fifth from the others'. In plain r²SCAN this cell's gap is 0.69 eV at Γ, but 0.31 eV on the spectrum's mesh, so a gap at Γ overstates its band gap.", "check_against_measurements": {"summary": "Against measurements on chalcogenide films and glasses, this method's mean error, and its root-mean-square error in a change, were: density 3% low and 4% (32 cases, and 1 with no value); Young's modulus 14% low and 20% (32 cases); index 7% high and 11% (18 cases); dielectric constant κ 4% high and 24% (8 cases, and 2 with no value); Tauc gap 22% low and 29% (27 cases). Over amorphous materials of all sorts, they were 1% high and 2% for 50 bond lengths, and 1% high and 13% for 53 coordination numbers. Between like materials the Tauc gap did no better than predicting no change. There were too few cases to judge dielectric constant κ. No formation energy or thermal conductivity was compared. The check didn't have the cap on the spectrum, or our DFT code's relaxation, spectra and levels, so the errors with those are untested.", "properties": {"density": {"bar": "met", "least_change_taken_as_resolved": "10%"}, "Young's modulus": {"bar": "missed, with an error in a change of 20%, against a bar of 13% and 44% for predicting no change", "least_change_taken_as_resolved": "22%"}, "refractive index": {"bar": "missed, with an error in a change of 11%, against a bar of 3.5% and 22% for predicting no change", "least_change_taken_as_resolved": "13%"}, "mean bond length": {"bar": "missed, with an error in a change of 2.7% among films, against a bar of 2% and 22% for predicting no change", "least_change_taken_as_resolved": "4%"}, "mean coordination number": {"bar": "missed, with an error in a change of 13% (15% among films), against a bar of 10% and 69% for predicting no change", "least_change_taken_as_resolved": "17%"}}, "failed": {"Tauc gap, between like materials": "an error in a change of 29%, against a bar of 9% and 24% for predicting no change"}}, "atoms_in_the_cell": {"Ge": 13, "Se": 27, "Te": 60}, "density_g_per_cm3": 5.153, "youngs_modulus_gpa": null, "mean_coordination": 2.4, "mean_bond_length_angstrom": 2.629, "formation_energy_ev_per_atom": 0.011, "refractive_index": 3.717, "tauc_gap_ev": 0.462, "bulk_modulus_gpa": null, "shear_modulus_gpa": null, "hse06_gap_between_levels_at_gamma_ev": 1.02, "failures": ["It gave no response to a field. The electrons didn't reach self-consistency."], "structure_from_the_learned_potential": {"cubic_cell_side_angstrom": 15.045, "positions_angstrom": {"Ge": [[6.087, 14.931, 5.83], [7.859, 0.961, 13.272], [8.601, 13.114, 7.42], [10.06, 7.792, 3.522], [12.532, 4.253, 13.62], [8.009, 5.398, 4.954], [9.848, 15.042, 10.426], [14.701, 1.449, 13.542], [10.532, 11.106, 5.099], [12.867, 0.516, 10.612], [10.765, 10.576, 1.54], [5.149, 10.757, 0.624], [4.849, 12.537, 3.221]], "Se": [[11.354, 14.774, 12.262], [2.423, 0.013, 11.857], [11.587, 8.963, 4.899], [9.426, 12.848, 9.652], [10.732, 12.097, 14.773], [9.786, 8.429, 1.232], [14.315, 2.26, 11.317], [6.793, 13.785, 3.895], [7.896, 7.722, 4.448], [4.42, 6.218, 3.398], [8.037, 1.502, 10.938], [4.695, 13.113, 0.882], [7.587, 4.802, 13.47], [11.306, 1.174, 8.942], [9.39, 11.68, 3.105], [9.441, 2.096, 14.642], [13.001, 10.326, 2.294], [10.814, 3.614, 12.068], [11.333, 5.824, 14.906], [13.265, 2.562, 0.031], [5.546, 10.26, 2.917], [13.365, 2.82, 7.16], [8.77, 10.84, 6.69], [9.295, 4.318, 3.248], [11.163, 5.653, 3.772], [6.279, 13.566, 7.763], [8.115, 13.658, 13.437]], "Te": [[0.329, 4.548, 4.558], [12.976, 9.147, 13.284], [14.276, 10.731, 0.125], [1.243, 4.968, 9.158], [11.786, 14.766, 2.026], [12.624, 1.512, 4.018], [1.028, 10.715, 3.688], [3.145, 6.554, 7.314], [9.828, 14.706, 5.776], [14.894, 8.021, 9.609], [10.858, 8.891, 9.069], [2.221, 11.435, 13.182], [5.917, 12.729, 12.423], [8.162, 7.36, 8.344], [9.145, 5.046, 7.314], [3.023, 9.446, 14.917], [4.723, 8.476, 5.9], [13.972, 5.387, 7.109], [7.726, 1.83, 6.473], [3.265, 6.237, 13.007], [1.244, 1.069, 1.919], [12.388, 12.76, 5.867], [4.832, 0.367, 11.231], [5.634, 3.116, 8.112], [0.87, 7.185, 3.76], [5.362, 9.947, 8.126], [13.376, 10.355, 9.22], [13.231, 6.315, 1.486], [2.276, 4.66, 0.406], [0.747, 2.054, 7.89], [2.274, 8.941, 10.752], [3.57, 4.464, 10.925], [2.951, 10.958, 8.976], [5.44, 1.424, 14.19], [5.799, 7.008, 1.229], [0.235, 14.369, 7.518], [14.606, 5.349, 12.486], [0.803, 7.89, 6.579], [6.036, 2.55, 1.772], [2.677, 12.798, 4.694], [2.481, 3.338, 2.974], [3.684, 0.75, 5.455], [5.655, 4.324, 4.594], [11.005, 7.326, 11.303], [10.703, 10.822, 12.572], [14.948, 0.012, 4.092], [7.123, 10.514, 14.025], [5.294, 4.538, 14.895], [5.986, 6.047, 9.852], [9.263, 0.628, 1.711], [14.545, 10.865, 6.065], [14.985, 7.235, 14.513], [14.473, 13.58, 10.052], [3.848, 1.056, 8.331], [1.769, 13.375, 0.124], [2.216, 2.09, 13.649], [11.648, 4.9, 10.043], [14.278, 13.948, 14.051], [7.489, 7.344, 13.628], [6.01, 8.33, 11.376]]}}, "structure_relaxed_by_dft": {"cubic_cell_side_angstrom": 15.122, "positions_angstrom": {"Ge": [[5.879, 14.898, 6.211], [7.907, 0.921, 13.026], [8.505, 13.137, 7.769], [10.146, 7.962, 3.547], [12.661, 4.345, 13.753], [8.203, 5.337, 4.635], [10.133, 14.961, 10.526], [14.842, 1.564, 13.937], [10.33, 11.26, 5.248], [13.163, 0.415, 10.988], [10.856, 10.823, 1.666], [5.209, 10.794, 0.57], [4.981, 12.425, 3.337]], "Se": [[11.462, 14.789, 12.497], [2.49, 14.529, 11.033], [11.542, 9.217, 4.995], [9.54, 12.748, 9.871], [10.89, 12.261, 14.907], [9.95, 8.651, 1.269], [14.584, 2.224, 11.663], [6.67, 13.89, 4.196], [7.964, 7.703, 4.424], [4.599, 6.314, 2.976], [8.45, 1.513, 10.773], [4.95, 13.16, 1.05], [7.977, 4.95, 13.399], [11.778, 0.829, 9.103], [9.323, 11.836, 3.188], [9.131, 2.038, 14.803], [13.114, 10.398, 2.354], [11.046, 3.607, 12.118], [11.438, 5.994, 14.939], [13.291, 2.701, 0.204], [5.463, 10.133, 2.859], [13.086, 2.882, 6.834], [8.469, 10.977, 6.711], [9.566, 4.558, 2.794], [11.35, 5.908, 3.767], [6.179, 13.513, 8.123], [8.264, 13.733, 13.219]], "Te": [[0.066, 4.876, 3.796], [13.154, 9.232, 13.367], [14.368, 10.838, 0.167], [1.174, 4.904, 9.347], [11.729, 14.835, 1.851], [12.32, 1.397, 4.053], [0.99, 11.247, 3.589], [3.077, 6.341, 6.951], [9.691, 14.976, 6.353], [15.012, 7.565, 9.508], [10.713, 8.837, 9.039], [2.688, 12.171, 12.701], [5.86, 12.748, 12.629], [8.098, 6.96, 8.291], [9.311, 4.886, 7.028], [3.179, 9.806, 14.446], [4.756, 8.217, 5.847], [14.221, 5.205, 6.395], [7.413, 1.866, 6.529], [3.345, 6.093, 13.192], [1.089, 1.032, 2.662], [12.025, 12.918, 6.294], [5.052, 15.063, 11.181], [5.237, 3.967, 7.41], [1.217, 8.499, 3.643], [5.281, 9.643, 8.164], [13.269, 10.19, 9.358], [13.325, 6.605, 1.404], [2.371, 4.578, 0.365], [0.184, 1.889, 7.834], [1.902, 8.947, 10.809], [3.278, 4.3, 11.142], [2.9, 10.721, 8.978], [5.449, 1.634, 13.393], [6.247, 7.259, 1.005], [14.986, 14.263, 7.721], [14.75, 5.353, 12.621], [0.724, 8.122, 6.43], [7.105, 2.99, 1.8], [3.039, 12.369, 5.067], [2.158, 3.093, 4.143], [3.338, 0.321, 6.293], [5.752, 4.296, 3.982], [10.978, 7.34, 11.284], [10.749, 10.832, 12.805], [14.454, 14.81, 4.336], [7.471, 10.576, 14.421], [5.958, 4.726, 14.833], [6.042, 5.855, 9.994], [9.104, 0.143, 1.482], [14.055, 10.784, 6.773], [0.081, 7.357, 14.55], [14.841, 13.579, 10.45], [3.716, 1.966, 8.504], [1.951, 13.623, 14.968], [2.258, 2.009, 14.576], [11.79, 4.931, 10.105], [14.416, 14.133, 14.346], [7.817, 7.806, 13.631], [6.095, 8.205, 11.401]]}}, "structure_as_vasp_had_left_it": {"cubic_cell_side_angstrom": 15.131, "positions_angstrom": {"Ge": [[5.883, 14.901, 6.214], [7.911, 0.924, 13.035], [8.517, 13.14, 7.776], [10.154, 7.968, 3.55], [12.671, 4.348, 13.762], [8.206, 5.347, 4.64], [10.145, 14.971, 10.533], [14.853, 1.564, 13.954], [10.338, 11.268, 5.25], [13.179, 0.415, 10.996], [10.864, 10.83, 1.668], [5.21, 10.799, 0.567], [4.987, 12.431, 3.338]], "Se": [[11.476, 14.797, 12.507], [2.513, 14.529, 11.015], [11.557, 9.226, 4.997], [9.547, 12.755, 9.883], [10.904, 12.272, 14.917], [9.96, 8.653, 1.267], [14.602, 2.228, 11.676], [6.683, 13.887, 4.201], [7.97, 7.716, 4.433], [4.596, 6.323, 2.98], [8.461, 1.516, 10.78], [4.957, 13.169, 1.05], [7.978, 4.95, 13.409], [11.79, 0.833, 9.109], [9.32, 11.834, 3.188], [9.124, 2.047, 14.822], [13.124, 10.399, 2.361], [11.051, 3.609, 12.127], [11.446, 5.998, 14.949], [13.298, 2.704, 0.21], [5.457, 10.134, 2.858], [13.089, 2.897, 6.839], [8.479, 10.978, 6.717], [9.558, 4.561, 2.789], [11.355, 5.908, 3.765], [6.186, 13.508, 8.124], [8.279, 13.745, 13.231]], "Te": [[0.056, 4.879, 3.8], [13.16, 9.232, 13.381], [14.384, 10.84, 0.174], [1.191, 4.917, 9.352], [11.725, 14.845, 1.851], [12.318, 1.41, 4.051], [0.975, 11.269, 3.607], [3.078, 6.325, 6.969], [9.711, 14.978, 6.356], [15.007, 7.593, 9.519], [10.712, 8.812, 9.016], [2.699, 12.186, 12.692], [5.871, 12.758, 12.64], [8.1, 6.964, 8.304], [9.312, 4.885, 7.034], [3.178, 9.815, 14.448], [4.759, 8.206, 5.842], [14.225, 5.223, 6.405], [7.408, 1.867, 6.529], [3.352, 6.102, 13.207], [1.083, 1.03, 2.653], [12.024, 12.94, 6.293], [5.079, 15.066, 11.157], [5.221, 3.969, 7.419], [1.207, 8.517, 3.655], [5.292, 9.628, 8.164], [13.278, 10.189, 9.334], [13.332, 6.607, 1.412], [2.378, 4.583, 0.378], [0.19, 1.91, 7.838], [1.9, 8.979, 10.811], [3.284, 4.294, 11.157], [2.916, 10.738, 8.97], [5.445, 1.638, 13.375], [6.255, 7.26, 1.013], [14.993, 14.285, 7.712], [14.765, 5.355, 12.629], [0.721, 8.142, 6.448], [7.105, 2.995, 1.814], [3.049, 12.376, 5.077], [2.161, 3.095, 4.127], [3.335, 0.296, 6.31], [5.746, 4.307, 3.998], [10.992, 7.352, 11.289], [10.744, 10.835, 12.819], [14.449, 14.823, 4.338], [7.477, 10.583, 14.429], [5.955, 4.727, 14.84], [6.026, 5.844, 10.001], [9.095, 0.146, 1.492], [14.093, 10.784, 6.752], [0.085, 7.366, 14.563], [14.863, 13.591, 10.445], [3.709, 1.956, 8.521], [1.961, 13.633, 14.969], [2.264, 2.005, 14.6], [11.795, 4.932, 10.112], [14.424, 14.139, 14.364], [7.817, 7.808, 13.643], [6.073, 8.193, 11.416]]}}, "notes_on_the_results": {"why_null": "Values of youngs_modulus_gpa, bulk_modulus_gpa and shear_modulus_gpa that aren't known to be sound are left out."}, "run_times": ["melt and quench on a learned NEP in LAMMPS, and an anneal on PET-MAD-S 1.6, 6 runs (100 atoms): 1,066 to 1,395 s each on 4 vCPUs (AMD EPYC).", "r²SCAN+rVV10 relaxation in our DFT code, 6 runs (100 atoms): 89 to 633 s each on 8 vCPUs (AMD EPYC, Intel Xeon).", "r²SCAN optical spectrum and HSE06 levels in our DFT code, 6 runs (100 atoms): 134 to 392 s each on 16 vCPUs (AMD EPYC, Intel Xeon)."]}